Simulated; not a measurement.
{"formula": "TiNb2Sn", "space_group": "Ama2", "property": "Bader charges", "method": {"name": "r²SCAN, with Bader's analysis of the density", "program": "our DFT code", "known_error": "In our tests on over 100 crystals, our DFT code's and VASP's mean charges of an element differed by 0.01 e in the median, and by about 0.3 e at most, in perchlorates, where our DFT code's match a calculation with all the electrons."}, "notes": ["Sites are numbered by element in the order of the structure's list, and are given only where an element's atoms differ by 0.05 e or more.", "A Bader charge is not an oxidation state: in a salt it's usually smaller, and in an alloy it also counts how the atoms share the space.", "Our own script averages the atoms' charges, and gives any maximum of the density on a bond between two like atoms of a non-metal or metalloid to those atoms.", "Electrons between the atoms, as in an electride, count as an atom's unless the density has a maximum there.", "The values leave out spin–orbit coupling."], "caution": "The crystal's structure or ground state is in some doubt; see the notes after the results.", "values": {"mean_charges_e": {"Ti": 1.01, "Nb": 0.1, "Sn": -1.22}, "charges_of_unlike_sites_e": {"Nb1": 0.2, "Nb2": 0.01}, "mean_basin_volumes_Å3": {"Ti": 12.1, "Nb": 18.7, "Sn": 24.2}}, "structure": {"cell": {"a": 5.248, "b": 7.466, "c": 7.524}, "sites": [["Ti", "4b", 0.25, 0.1304, 0], ["Nb", "4a", 0, 0, 0.3899], ["Nb", "4b", 0.25, 0.3791, 0.2566], ["Sn", "4b", 0.25, 0.2565, 0.6318]], "relaxed_in": "r²SCAN", "starting_structure": "a calculated one from the Open Quantum Materials Database"}, "ground_state": {"method": "r²SCAN", "program": "our DFT code", "energy_above_hull_meV_per_atom": 37, "magnetic_order": "antiferromagnetic", "kind_of_order_is_decided_in_this_method": false}, "notes_on_the_results": {"notes": ["The remaining notes are on the crystal's structure and ground state.", "The magnetic order is undecided, since the lowest states are too close to rank with confidence. DFT often gives a metal weak moments that the real one lacks, so this one's may not be real."]}, "run_times": {"this_property": ["Our DFT code, r²SCAN single point with Bader charges (32 atoms, 160 k-points, spin-polarised): 4.2 min on 16 vCPUs (AMD EPYC)."]}}